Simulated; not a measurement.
{"formula": "CaRu2As2", "space_group": "I4/mmm", "property": "relaxed structure and formation energy", "method": {"name": "r²SCAN", "program": "dft", "known_error": "On compounds other than oxides and halides in our tests, it missed measured formation enthalpies by 0.06 eV per atom and volumes by 1.6% on average. Its competing phases and elements may have used any of our builds. Put on one zero, their energies agreed within 0.13 meV per atom in nine of ten, but about one magnetic run in fifty ended in another state."}, "notes": ["A learned potential took the relaxation's first steps, and DFT finished it. No distortion of lower symmetry was looked for, except any that an order of spins or orbitals brings, so the crystal may be unstable against one.", "The hull is built from a list of measured and predicted phases of these elements, in the same method. Most of those were relaxed by a learned potential and then loosely by DFT, which in a few left the potential's cell as it was.", "In our tests the cohesive energies of 22 transition metals missed by 0.4 eV per atom on average, and a compound carries its elements' errors in proportion.", "The states at the Fermi level are averaged over about 0.1 eV.", "The formation energy is relative to fcc Ca, hcp Ru and black As (not its usual form).", "Our list of phases has no other structure of this formula, so none was compared."], "values": {"formation_energy_eV_per_atom": -0.736, "energy_above_hull_meV_per_atom": 0, "cohesive_energy_eV_per_atom": 4.82, "band_gap_eV": 0.0, "states_at_fermi_level_per_eV_per_atom": 0.27, "unenhanced_sommerfeld_coefficient_mJ_per_K2_per_mol_of_atoms": 0.63, "density_g_per_cm3": 7.19, "volume_Å3_per_atom": 18.1, "magnetic_order": "none", "dimensions_of_bonding": 3, "is_polar": false, "nearest_neighbours_Å": {"Ru–As": 2.41, "Ca–As": 3.26}, "neighbours": {"Ca": "8 As at 3.26 Å [2 more As at 3.80 Å]", "Ru": "4 As at 2.41 Å and 4 Ru at 2.95 Å [RuAs₄ tetrahedron, angles 104 to 120°]", "As": "4 Ru at 2.41 Å, 1 As at 2.77 Å and 4 Ca at 3.26 Å"}, "shortest_distances_of_other_pairs_Å": {"Ca–Ru": 3.33}, "lowest_mixture_of_other_formulas": [{"formula": "CaAs", "space_group": "P-62m", "share_of_atoms": 0.4, "formation_energy_eV_per_atom": -1.288, "structure_is_from": "the Materials Project"}, {"formula": "RuAs2", "space_group": "Pnnm", "share_of_atoms": 0.3, "formation_energy_eV_per_atom": -0.451, "structure_is_from": "the Materials Project"}, {"formula": "Ru", "share_of_atoms": 0.3}], "energy_above_that_mixture_meV_per_atom": -85}, "structure": {"cell": {"a": 4.179, "c": 10.365}, "sites": [["Ca", "2a", 0, 0, 0], ["Ru", "4d", 0, 0.5, 0.25], ["As", "4e", 0, 0, 0.3664]], "relaxed_in": "r²SCAN", "before_relaxation": {"source": "a calculated one from the Materials Project", "space_group": "I4/mmm", "cell": {"a": 4.182, "c": 10.409}, "sites": [["Ca", "2a", 0, 0, 0], ["Ru", "4d", 0, 0.5, 0.25], ["As", "4e", 0, 0, 0.3659]]}}, "notes_on_the_results": {"notes": ["Through its 8 As, Ca shares faces with 4 Ca, edges with 4 Ca and 8 Ru, and corners with 16 Ru. Through its 4 As, Ru shares edges with 4 Ca and 4 Ru, and corners with 8 Ca and 4 Ru (Ru–As–Ru 120°).", "The relaxed crystal is itself among the listed phases, one from the Materials Project, and the Materials Project or the COD lists a sample in its space group.", "No lower state came from starting with parallel spins."]}, "run_times": {"relaxation_and_ground_state": ["r²SCAN single point, 5 runs (5 atoms): from 8 s (400 k-points, light settings) to 11 s (972 k-points) on 4 vCPUs (AMD EPYC), summing to 47 s.", "r²SCAN relaxation (5 atoms, 400 k-points, 6 steps): 10 s on 4 vCPUs (AMD EPYC).", "r²SCAN single point with band energies (5 atoms, 512 k-points, bands at 210 k-points): 15 s on 4 vCPUs (AMD EPYC).", "Together these used 4.8 vCPU-minutes."]}}